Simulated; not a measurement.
{"formula": "C13H13NO", "space_group": "P-1", "property": "relaxed structure and formation energy", "method": {"name": "r²SCAN+rVV10", "program": "dft", "known_error": "On molecular and organic crystals with hydrogen in our tests, none with a Hubbard U, it put 14 formation energies 0.1 eV per atom below their measured enthalpies, and made volumes 5% too small, on average. Its competing phases and elements may have used any of our builds. Put on one zero, their energies agreed within 0.13 meV per atom in nine of ten, but about one magnetic run in fifty ended in another state."}, "notes": ["The hull is built from a list of measured and predicted phases of these elements, in the same method. Most of those were relaxed by a learned potential and then loosely by DFT, which in a few left the potential's cell as it was.", "The formation energy leaves out zero-point energy, which matters with so much hydrogen, and in our tests those of compounds rich in N–H bonds lay 0.06 to 0.19 eV per atom below their measured enthalpies.", "The cohesive energy is relative to free atoms, and not to free molecules.", "An organic compound can lie far above the hull and still keep, since its bonds change only over high barriers.", "The groups are judged by their atoms' distances, and leave out bonds to metals.", "A label such as C1 counts that element's sites, in the structure's order.", "The formation energy is relative to graphite, H₂ molecules, O₂ molecules and N₂ molecules.", "Our list of phases has no other structure of this formula, so none was compared.", "In a crystal of molecules, the gap in r²SCAN+rVV10 was typically 35 to 45% narrower than by G₀W₀ in our tests."], "structure": {"cell": {"a": 5.473, "b": 7.664, "c": 11.616, "alpha": 92, "beta": 92.27, "gamma": 90.78}, "sites": [["C", "2i", 0.0347, 0.2599, 0.4495], ["C", "2i", 0.0809, 0.7264, 0.787], ["C", "2i", 0.1283, 0.3595, 0.261], ["C", "2i", 0.1707, 0.8275, 0.5987], ["C", "2i", 0.1846, 0.3523, 0.3781], ["C", "2i", 0.2295, 0.8218, 0.7162], ["C", "2i", 0.2232, 0.8729, 0.1651], ["C", "2i", 0.2644, 0.8528, 0.2826], ["C", "2i", 0.33, 0.8245, 0.9583], ["C", "2i", 0.3721, 0.7946, 0.0843], ["C", "2i", 0.388, 0.3264, 0.7584], ["C", "2i", 0.4327, 0.3071, 0.8765], ["C", "2i", 0.4603, 0.753, 0.3202], ["H", "2i", -0.0116, 0.7024, 0.9532], ["H", "2i", 0.0772, 0.2563, 0.5412], ["H", "2i", 0.0727, 0.9527, 0.1352], ["H", "2i", 0.1472, 0.9177, 0.3432], ["H", "2i", 0.2436, 0.4342, 0.2061], ["H", "2i", 0.2268, 0.4975, 0.9291], ["H", "2i", 0.2873, 0.9036, 0.5454], ["H", "2i", 0.2332, 0.4027, 0.7294], ["H", "2i", 0.2801, 0.9613, 0.9462], ["H", "2i", 0.3469, 0.4206, 0.4136], ["H", "2i", 0.3905, 0.892, 0.7507], ["H", "2i", 0.4989, 0.8028, 0.9134], ["H", "2i", 0.4964, 0.7375, 0.4117], ["O", "2i", 0.2867, 0.3813, 0.9558], ["N", "2i", 0.1407, 0.7066, 0.9052]], "relaxed_in": "r²SCAN+rVV10", "before_relaxation": {"source": "a measured one from the Crystallography Open Database", "space_group": "P-1", "cell": {"a": 5.591, "b": 7.932, "c": 11.803, "alpha": 90.65, "beta": 91.98, "gamma": 90.32}, "sites": [["C", "2i", 0.0341, 0.2605, 0.4407], ["C", "2i", 0.087, 0.7247, 0.7897], ["C", "2i", 0.1159, 0.3574, 0.2545], ["C", "2i", 0.1651, 0.8221, 0.6028], ["C", "2i", 0.1747, 0.3494, 0.3687], ["C", "2i", 0.2269, 0.8162, 0.7169], ["C", "2i", 0.2296, 0.8709, 0.1587], ["C", "2i", 0.2681, 0.8508, 0.2734], ["C", "2i", 0.3315, 0.8215, 0.9554], ["C", "2i", 0.3734, 0.7937, 0.0801], ["C", "2i", 0.3975, 0.325, 0.7642], ["C", "2i", 0.4386, 0.3057, 0.8793], ["C", "2i", 0.4552, 0.7527, 0.3117], ["H", "2i", 0.024, 0.7013, 0.9462], ["H", "2i", 0.0736, 0.2564, 0.5178], ["H", "2i", 0.1036, 0.9381, 0.133], ["H", "2i", 0.1687, 0.903, 0.3245], ["H", "2i", 0.2126, 0.4181, 0.2068], ["H", "2i", 0.2477, 0.4702, 0.9341], ["H", "2i", 0.2602, 0.8832, 0.5547], ["H", "2i", 0.2704, 0.3905, 0.7377], ["H", "2i", 0.2802, 0.9367, 0.9433], ["H", "2i", 0.3111, 0.4048, 0.3974], ["H", "2i", 0.3623, 0.8735, 0.7451], ["H", "2i", 0.4806, 0.8057, 0.917], ["H", "2i", 0.4828, 0.7387, 0.3891], ["O", "2i", 0.2929, 0.3782, 0.9571], ["N", "2i", 0.1501, 0.7056, 0.9061]]}}, "values": {"formation_energy_eV_per_atom": -0.103, "energy_above_hull_meV_per_atom": 158, "cohesive_energy_eV_per_atom": 5.04, "band_gap_eV": 3.69, "gap_is_direct": false, "least_direct_gap_eV": 3.71, "density_g_per_cm3": 1.36, "volume_Å3_per_atom": 8.69, "magnetic_order": "none", "covalent_groups_of_non_metals_per_formula_unit": {"C13H13NO": 1}, "dimensions_of_bonding": 0, "is_polar": false, "nearest_neighbours_Å": {"H–O": 1.01, "H–N": 1.02, "C–H": 1.08, "C–O": 1.36, "C–C": 1.39}, "neighbours": {"C1, C3, C4, C5, C6, C7, C8, C11 and C13": "1 H at 1.08 to 1.09 Å and 2 C at 1.39 to 1.40 Å (C–C–C 119 to 122°)", "C2": "2 C at 1.40 Å and 1 N at 1.41 Å", "C9": "2 H at 1.09 and 1.10 Å (107° apart), 1 N at 1.47 Å and 1 C at 1.50 Å (N–C–C 112°)", "C10": "3 C (1 at 1.39, 1 at 1.40 and 1 at 1.50 Å)", "C12": "1 O at 1.36 Å and 2 C at 1.40 Å", "H1": "1 N at 1.02 Å, facing 1 O at 1.99 Å (N–H···O 163°)", "H2, H3, H4, H5, H7, H8, H9, H10, H11, H12 and H13": "1 C at 1.08 to 1.10 Å", "H6": "1 O at 1.01 Å, facing 1 N at 1.71 Å (O–H···N 171°)", "O": "1 H at 1.01 Å and 1 C at 1.36 Å", "N": "1 H at 1.02 Å and 2 C at 1.41 and 1.47 Å (C–N–C 117°)"}, "lowest_mixture_of_other_formulas": [{"formula": "C", "share_of_atoms": 0.393}, {"formula": "CH4", "space_group": "I-43m", "share_of_atoms": 0.357, "formation_energy_eV_per_atom": -0.258, "structure_is_from": "the Materials Project"}, {"formula": "NH3·H2O", "space_group": "Pbca", "share_of_atoms": 0.25, "formation_energy_eV_per_atom": -0.675}], "energy_above_that_mixture_meV_per_atom": 158}, "measured": ["Measured at 295 K: a = 5.591 Å, b = 7.932 Å, c = 11.803 Å, α = 90.65°, β = 91.98° and γ = 90.32° (Qu et al., Acta Crystallographica E, 2007; COD 2216316). The relaxed volume is 7.0% smaller. In the measured cell, the relaxed fractional coordinates put every atom but H within 0.13 Å of its measured place, and every H within 0.30 Å. A measured place of H is often rough, above all where it was found with X-rays, which hardly see H and put it too near the atom that it is bonded to."], "notes_on_the_results": {"notes": ["DFT reaches this structure both by itself and after a learned potential has taken the relaxation's first steps. No distortion of lower symmetry was looked for, except any that an order of spins or orbitals brings, so the crystal may be unstable against one.", "Its volume ends 7% smaller than in the measured structure from which it began. The calculation leaves out thermal and zero-point expansion.", "The strongest bonds, judged by their lengths, form separate C₁₃H₁₃ON groups, and the shortest contact between those is H–N at 1.71 Å. Between atoms other than H it is O–N at 2.71 Å.", "No moments survive from a start with parallel spins.", "The band gap is indirect, from the zone-boundary point k = (0, 0, 0.5) to the zone-boundary point k = (0.5, 0, −0.5). The least direct gap lies at the zone-boundary point k = (0.5, 0, −0.5). Here k is in the reciprocal axes of the conventional cell."]}, "run_times": {"relaxation_and_ground_state": ["The learned potential PET-MAD, first guess at the structure, which DFT may not use (56 atoms): 55 s on 4 vCPUs (AMD EPYC).", "r²SCAN+rVV10 single point, 2 runs (56 atoms, 16 k-points, spin-polarised): 9 to 11 s each on 16 vCPUs (AMD EPYC).", "r²SCAN+rVV10 relaxation, 3 runs (56 atoms): from 17 s (84 k-points, 2 steps) to 33 s (16 k-points, 15 steps) on 16 vCPUs (AMD EPYC), summing to 69 s.", "r²SCAN+rVV10 single point with band energies, 2 runs (56 atoms, 20 k-points): 15 s (bands at 45 k-points) and 21 s (bands at 110 k-points) on 16 vCPUs (AMD EPYC).", "Together these used 37 vCPU-minutes."]}}